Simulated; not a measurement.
{"formula": "BaSnSi3O9", "space_group": "P-6c2", "property": "point defect", "of": {"defect": "Cr on Sn's site"}, "method": {"name": "r²SCAN supercell at one k-point, searched from several starting structures in PBEsol, relaxed in VASP, given its energies by single points in our DFT code, corrected for its size, and set against HSE06's band edges", "program": "VASP 6.6.1 for the supercells' structures, with our DFT code for their energies, our DFT code for the band edges and the permittivity, and pydefect 0.10.1 for the correction", "known_error": "Twenty-nine levels of Ti to Cu, nearly all in tetrahedral semiconductors, were 0.2 eV from measured ones on average, but both in gaps of over 3.5 eV were 0.8 too high; formation energies were 0.5 eV off for Schottky and Frenkel pairs, nearly all in halides, and a like calculation of neutral oxygen vacancies was 0.8 eV off. All those tests but the oxygen vacancies' had VASP's energies for the supercells, and not our DFT code's. The cells weren't relaxed again in our DFT code, which would usually change the energies only slightly. A capture's relaxation and emission peak are more sensitive to that."}, "notes": ["Charges from +2 to −2 were calculated, in a supercell of 84 atoms whose images lie 9.9 Å apart. There, at one mean-value k-point, away from Γ, VASP relaxed 30 defect structures with PBEsol, and then, with r²SCAN, the best at each charge that the defect held. A relaxation stops, often at its first step in the second functional, once it is predicted to gain under 4 meV more in the first or 8 meV in the second, and that gain is counted. One that runs out of steps may have up to 50 meV left. The size correction (after Kumagai and Oba) uses a static permittivity of 7.2 to 8.1 by axis.", "The remaining notes are on the crystal's structure and ground state.", "The gap in r²SCAN is typically 20 to 30% too narrow, by our tests."], "caution": "Some of these results are doubtful; see the notes after them.", "structure": {"cell": {"a": 6.753, "c": 9.888}, "sites": [["Ba", "2a", 0, 0, 0], ["Sn", "2c", "1/3", "2/3", 0], ["Si", "6k", 0.4479, 0.0503, 0.25], ["O", "6k", 0.4173, 0.2774, 0.25], ["O", "12l", 0.0873, 0.41, 0.1144]], "relaxed_in": "r²SCAN", "starting_structure": "a measured one from the Crystallography Open Database"}, "values": {"host_band_gap_eV": 5.8, "stable_charges": [2, 1, 0, -1], "transition_levels": [{"charges": "+2/+1", "above_valence_band_eV": 0.38, "below_conduction_band_eV": 5.41}, {"charges": "+1/0", "above_valence_band_eV": 1.22, "below_conduction_band_eV": 4.58}, {"charges": "0/-1", "above_valence_band_eV": 2.58, "below_conduction_band_eV": 3.22}], "formation_energy_with_fermi_level_at_valence_band_top_eV": {"+2": -0.78, "+1": -0.4, "0": 0.82, "-1": 3.4}, "formation_energy_with_fermi_level_in_mid_gap_eV": 0.5, "growth_for_these_energies": {"favours_the_defect": "most", "chemical_potentials_from_elements_at_0_K_eV": {"Cr": -3.95, "Sn": -3.15}, "in_equilibrium_with": ["solid SiO₂ from the Materials Project", "solid BaSi₂O₅ from the Materials Project", "solid Cr₂O₃ from the Materials Project", "solid BaCrO₄ from the Materials Project"]}, "unpaired_electrons": {"+2": 0, "+1": 1, "0": 2, "-1": 3}, "capture_of_a_carrier": {"charge_before": 0, "captures": "electron", "zero_phonon_line_eV": 3.22, "relaxation_energy_eV": 0.99, "mean_phonon_energy_meV": 99, "huang_rhys_factor": 9.9, "classical_barrier_to_nonradiative_capture_eV": 1.27, "emission_peak_if_radiative_eV": 2.23, "emission_width_at_300_K_eV": 0.75}}, "ground_state": {"method": "r²SCAN", "program": "our DFT code", "energy_above_hull_meV_per_atom": 0, "magnetic_order": "none"}, "notes_on_the_results": {"notes": ["Aligned by the mean electrostatic potential, HSE06's valence-band top lies 0.86 eV below r²SCAN's, and its conduction-band bottom 0.29 eV above r²SCAN's, whose gap is 4.65 eV with the supercell's settings. These values leave out spin–orbit coupling, which hardly changes the ground state's gap. Unless it is said below, a deep level stays put while those edges move, so its depth changes by that edge's shift.", "The formation energies and levels are from single points in our DFT code with r²SCAN, at the same k-point, on the structures that VASP relaxed: the perfect cell's and the defect's at charges of +2, +1, 0 and −1. The elements' energies are our DFT code's too, as the chemical potentials are. The structures, the spins, the orbitals that decide which states count and the relaxation that follows a capture are VASP's. So are r²SCAN's own gap and band edges above, and the energy by which the perfect crystal traps a carrier, which therefore compares only roughly with the energies here.", "At a charge of +2, it has 6 O at 1.83 Å, where Sn had 6 O at 2.04 Å. At a charge of +1, with one unpaired electron and 85% of the atoms' spin on one Cr, it has 6 O at 1.87 Å, where Sn had 6 O at 2.04 Å. At a charge of 0, with two unpaired electrons and 93% of the atoms' spin on one Cr, it has 6 O at 1.89 to 1.94 Å, where Sn had 6 O at 2.04 Å. At a charge of −1, with three unpaired electrons and 98% of the atoms' spin on one Cr, it has 6 O at 1.98 Å, where Sn had 6 O at 2.04 Å.", "At a charge of 0 the defect can capture an electron from the conduction-band bottom, which frees 3.22 eV. The atoms then move, by 2.0 amu^½ Å in mass-weighted distance, and give 0.99 eV to phonons, so the emission peaks at 2.23 eV. Of that relaxation, 0.41 eV is the correction for the cell's size, mostly for the ions' polarisation beyond it. The motion and its forces are only those within the cell. By the forces that set off that motion, the phonons' mean energy is 99 meV, and so the Huang–Rhys factor is 9.9. That makes the band 0.74 eV wide at half its height in the cold, and 0.75 eV at 300 K. The two states' parabolas cross 1.3 eV up, which is the classical barrier to capture without light. Any error in HSE06's gap passes into these energies. Stiff modes rule the phonons' mean energy, so the Huang–Rhys factor is a lower bound. This isn't the light of a transition within Cr's own d or f shells, which wasn't calculated. The electron is taken from its band's edge, though by this method it first traps itself in this crystal, by 0.31 eV, which would lower the zero-phonon line by as much. In our tests in GaN, this method's emission peaks were 0.15 to 0.9 eV too low.", "At a charge of 0 and −2 at least one starting structure didn't settle, or rearranged the whole cell, and is left out. Where Cr has a partly filled d or f shell, its levels are less sure, since r²SCAN misplaces such a shell.", "O₂ is taken as no richer than at 1000 K and 1 bar, and all else is at 0 K. With the Fermi level less than 0.40 eV above the valence-band top, or less than 2.40 eV below the conduction-band bottom, its energy is below zero, so it would form until it had pushed the Fermi level back.", "The level (+2/+1) lies inside r²SCAN's own valence band, and would leave the gap if it moved with that edge to HSE06's. By this method, the last hole at a charge of +2 is bound hardly more deeply, if at all, than one that traps itself in the perfect crystal, which gains 0.74 eV with its self-interaction avoided. So it may belong or pass to the host, and that charge may not be stable. Only the nearest neighbours are listed, so longer bonds may be left out. HSE06 often makes so wide a gap too narrow, by a few tenths of an eV or, in the widest, by over 2 eV, so levels may lie further from one edge or both than is given, and one just inside the true gap may be missed. The edges' error also passes into the formation energies of charged states, and of those with a shallow or localised carrier."]}, "run_times": {"this_property": ["Our DFT code, r²SCAN single point (28 atoms, 48 k-points): 6 s on 16 vCPUs (AMD EPYC).", "Our DFT code, r²SCAN single point, 5 runs (84 atoms, 1 k-point): from 24 s to 5.3 min (spin-polarised) on 4 vCPUs (Intel Xeon), summing to 15 min.", "Our DFT code, HSE06 single point with band energies (28 atoms, 18 k-points, bands at 1 k-point): 85 s on 16 vCPUs (AMD EPYC).", "Our DFT code, r²SCAN single point with band energies (28 atoms, 75 k-points, bands at 4 k-points): 21 s on 4 vCPUs (AMD EPYC).", "Our DFT code, r²SCAN DFPT Γ-point phonons, permittivity and Born charges with their ground state (28 atoms, 48 k-points, further k-points of its own for the field's response): 3.0 min on 4 vCPUs (AMD EPYC 9R45).", "pydefect, finite-size charge corrections, 22 runs: 2 to 4 s each on 4 vCPUs (AMD EPYC), summing to 65 s.", "Its runs, timed or not, include those on the perfect crystal, and any on an element, but not those behind its hull of competing phases."]}}